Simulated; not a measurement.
{"reaction": "[Hf(OH)₆]²⁻ + C₆H₆O₂ ⇌ [Hf(C₆H₄O₂)(OH)₄]²⁻ + 2 H₂O", "what": "Exchange of hydroxide, oxide or water for C₆H₆O₂, to give Hf(IV) with 1 × catecholate, at a net charge of −2", "ligand": {"name": "catecholate", "as_a_neutral_molecule": "C₆H₆O₂", "SMILES_without_its_movable_protons,_and_with_its_donors_numbered": "[O-:1]c1ccccc1[O-:2]"}, "about": "An equilibrium in water at 25 °C and infinite dilution, of the sort that decides what wet etches, cleans and polishes dissolve and keep in solution. A complex here has one central atom, and is given in its lowest form found, with whatever number of bound waters that has. Ions and ligands are crossed to fill series, so many of these species would really precipitate, polymerise or react further, or form too slowly to be seen, and none of that is considered.", "series": ["Exchange of hydroxide, oxide or water for C₆H₆O₂, to give M(IV) with 1 × catecholate, at a net charge of −2", "Exchange of hydroxide, oxide or water for L, with a charge of 0, to give Hf(IV) with 1 × L, at a net charge of −2", "Exchange of hydroxide, oxide or water for C₆H₆O₂, to give Hf(IV) with n × catecholate, at a net charge of −2", "Exchange of hydroxide, oxide or water for C₆H₆O₂, to give Hf(IV) with 1 × catecholate, at a net charge of q"], "method": {"solvent": "There are two models of the water, both inside a continuum. The fuller one gives each solute 12 explicit outer waters, beyond any that are bound to its centre. The other has no outer waters. The continuum has no hydrogen bonds, and hydrates small or highly charged ions too weakly, so without outer waters a reaction that neutralises charge is often too favourable by many powers of ten.", "structures": "The learned potential OrbMol-v2, with a cheap continuum and corrections from DFT, searched the number of bound waters, the donors, the protons' places, the shape and the conformation. The lowest forms were then relaxed in B3LYP-D4 by PySCF, in C-PCM water with SMD's radii, with def2-SVP on H to F, def2-TZVP on heavier atoms (less the main groups' f functions), and diffuse functions on N, chalcogens and halogens. They were ranked by their free energy in ωB97M-V, the main method, less 8 kJ/mol for each bound water, which is our estimate of its gain from outer waters. The lowest was given outer waters, as were any close second and any likely form with one or two more bound waters, which may last only among outer ones. The lowest of those was then taken, by that method and the potential's vibrations, or by DFT's own where those were in doubt. It's used in every method. The model with no outer waters uses the form from which that cluster was begun, which needn't be its own lowest. Except under its clusters, a species is described below as it is with no outer waters.", "outer_waters": "The learned potential searched about 250 arrangements of the outer waters on that form, and B3LYP-D4 relaxed the whole of the likeliest cluster in which the solute keeps its protons and ligands. Its vibrations are from one-sided differences of DFT's forces, less the potential's estimate of their anharmonic error. A solute X has the chemical potential of X(H₂O)₁₂, less that of (H₂O)₁₂ at a twelfth of the liquid's concentration. One minimum so stands for the liquid's many arrangements. Bound waters may come off as it relaxes, which leaves more than 12 outer ones, and those further ones are subtracted at water's own chemical potential. The solute's conformation isn't searched again among the waters, so it may keep an inner hydrogen bond that they would really open. A free ligand, or an ion with only water's ligands, usually has the mean of two or three independent searches. Any CCSD(T) value with outer waters is ωB97M-V's, plus what CCSD(T) changes in the reaction without them, in which each proton is for this counted as H₃O⁺ less H₂O. There is none if a species has another form among the waters.", "free_energies": "All methods share the terms for nuclear motion: a rigid rotor with B3LYP-D4's unscaled harmonic vibrations, from differences of its forces, with Grimme's free-rotor entropy for modes under about 100 cm⁻¹. Small imaginary wavenumbers, which waters' nearly free turns often give, count as real. The terms include the spin's multiplicity and the symmetry number, which for a complex and its clusters is that of its donors on the nearest ideal polyhedron, halved if it's chiral and its ligand isn't. A linear complex has the whole molecule's, if that is larger. Other forms, conformers and orbital degeneracy aren't counted. Solutes are at 1 mol/L, and water is the pure liquid.", "stand_ins": "So it searched again, with a closed-shell element standing in for the centre, for the forms and outer waters of [Hf(OH)₆]²⁻, and for the forms and outer waters of [Hf(C₆H₄O₂)(OH)₄]²⁻. DFT relaxed both results with the real element, and the second was taken if it was clearly lower or a new form.", "energies": "Final energies are single points by PySCF, in the def2-TZVPD basis with density fitting, in SMD's continuum of water at 25 °C, with SMD18's radii for Br and I and at least 2 Å for each metal. Elements past Kr have def2's scalar-relativistic core potentials, and there is no other relativity, no spin–orbit coupling and no counterpoise correction. The second continuum is C-PCM, with 1.2 times the van der Waals radii (1.32 Å for H, and at least 2.4 Å for metals) and no surface tensions. The values in a vacuum are on the same structures. There most ions with two or more negative charges don't bind their last electrons, which only the basis holds in. CCSD(T) is a composite estimate of its basis limit in a vacuum, with ωB97M-V's solvation energy added: Hartree–Fock in quadruple zeta, MP2's correlation extrapolated from triple and quadruple zeta (both by PySCF), and Psi4's DLPNO-CCSD(T) less its local MP2 in triple zeta, with its normal cut-offs, but for a tight one on pairs and looser ones on triples. The bases are jun-cc-pV(n+d)Z for H, B to F and Al to Cl, cc-pwCVnZ for the d block, and aug-cc-pwCVnZ less its highest diffuse shell for the heavier p block, with core potentials from Cu on. The d block's outer cores and the heavier p block's d shells are correlated, and other cores are frozen. On 14 small reactions of ours, the local approximation was 0.014 eV (0.6% of their mean size) from canonical CCSD(T) on average, and at most 0.04 eV (3%), and bound every complex a little too weakly. ωB97M-V was repeated in def2-QZVPPD, as a check of the basis. Psi4 repeated ωB97M-V as a second code, with PCMSolver's IEF-PCM on the same spheres, in the median of five tilings. It began from PySCF's orbitals in a small basis, and took from PySCF SMD's surface tensions and any core potentials' integrals.", "water": "With outer waters, a water molecule's chemical potential is the step from (H₂O)₁₂ to (H₂O)₁₃, by the means of about 16 searches of each. Without them, it's that of one molecule in the continuum, at 55.34 mol/L.", "properties": "Charges, spins and Wiberg's bond orders are of ωB97M-V's orbitals in SMD, in intrinsic atomic orbitals that are built on the free atoms' Hartree–Fock orbitals. The frontier levels are that calculation's too, where the lowest empty one is often a diffuse state, and the dipole is about the centre of mass.", "tests": "Of 464 species that were searched again with twice the starts, 13 came out over 14 kJ/mol lower with outer waters, which is 2.5 powers of ten in a constant, and 13 as much higher. The largest fall was 25 kJ/mol. Of 925 searches of outer waters on ions that had several, 1 ended over 25 kJ/mol above their middle one, or the lower of two. Such a stray is left out, but wouldn't be noticed in a complex with a ligand, which nearly always has only one. In 189 reactions with no outer waters, ωB97M-V/def2-QZVPPD was 2.9 kJ/mol from the main method on average (4.2% of their free energies' mean size). In 189 reactions with no outer waters, ωB97M-V by Psi4 was 0.9 kJ/mol from the main method on average (1.3% of their free energies' mean size).", "runs": "The runs below include those on rival forms, whose warnings needn't apply to the forms that are used."}, "doubts": ["Some of these results are doubtful; see the notes after them."], "results": [{"model": "with 12 outer waters", "equation": "[Hf(OH)₆]²⁻ + C₆H₆O₂ ⇌ [Hf(C₆H₄O₂)(OH)₄]²⁻ + 2 H₂O", "known_error": "We found too few measured constants of this sort to check it. As a rough guide, this is the check of our binding constants. Against 553 binding constants that were measured, or follow from measured constants, ωB97M-V's values with 12 outer waters were 2.5 powers of ten off on average (50% of their mean size), with a mean error of +1.8.", "scatter": "Independent searches of one solute's outer waters scatter by about 6 kJ/mol, which here is a standard deviation of about 1.3 in the value.", "log₁₀ K of exchange": {"ωB97M-V": 9.1, "PBE0-D3(BJ)": 10.4, "r²SCAN-D4": 9.7, "CCSD(T)": 10.5}, "agreement": "The 4 methods agree in sign, and span 1.4, or 15% of ωB97M-V's value. They share the structures and the model of the water, whose errors aren't in that spread."}, {"model": "with no outer waters", "equation": "[Hf(OH)₆]²⁻ + C₆H₆O₂ ⇌ [Hf(C₆H₄O₂)(OH)₄]²⁻ + 2 H₂O", "known_error": "We found too few measured constants of this sort to check it. As a rough guide, this is the check of our binding constants. Against 553 binding constants that were measured, or follow from measured constants, ωB97M-V's values with no outer waters were 9.3 powers of ten off on average (185% of their mean size), with a mean error of +9.3.", "log₁₀ K of exchange": {"ωB97M-V": 11.4, "PBE0-D3(BJ)": 12.5, "r²SCAN-D4": 12.3, "LC-ωPBE-D3(BJ)": 11.8, "CCSD(T)": 12.8}, "agreement": "The 5 methods agree in sign, and span 1.4, or 12% of ωB97M-V's value. They share the structures and the model of the water, whose errors aren't in that spread.", "in_another_continuum": {"ωB97M-V in C-PCM": 13.3}, "repeats": {"ωB97M-V": 11.41, "ωB97M-V/def2-QZVPPD": 11.42, "ωB97M-V by Psi4": 11.4}}], "free_energy's_parts_kJ_per_mol": {"ωB97M-V energy in a vacuum": -151.0, "ωB97M-V SMD solvation": 95.9, "B3LYP-D4 nuclear motion, with spin and symmetry": -10.0, "total with no outer waters": -65.1, "ωB97M-V change to the model with outer waters": 13.0, "total with 12 outer waters": -52.1}, "species": [{"species": "[Hf(OH)₆]²⁻", "spin": "singlet", "coordination_number": 6, "shape": "octahedral", "bonds_to_the_centre": [{"donor": "OH", "B3LYP-D4_lengths_Å": [2.108, 2.112, 2.114, 2.118, 2.126, 2.126], "ωB97M-V_bond_orders": [0.65, 0.64, 0.63, 0.62, 0.61, 0.61]}], "ωB97M-V_charges_e": {"Hf": 1.63, "OH, on average": -0.6}, "most_positive_proton": {"on": "O", "ωB97M-V_charge_e": 0.374, "B3LYP-D4_bond_length_Å": 0.967}, "ωB97M-V_levels_eV": {"highest filled": -9.742, "lowest empty": 0.902}, "ωB97M-V_dipole_D": 4.45, "ωB97M-V_SMD_solvation_energy_kJ_per_mol": -929.7, "CCSD_T1_diagnostic": 0.016, "B3LYP-D4_zero_point_energy_kJ_per_mol": 187.4, "B3LYP-D4_symmetric_stretch_of_the_bonds_to_the_centre_cm⁻¹": 537, "symmetry_number": 24, "searched": {"relaxations by the learned potential": 528, "constitutions ranked by DFT": 17, "forms that DFT began to relax": 11}, "its_clusters_with_outer_waters": [{"hydrogen_bonds_given_to_the_outer_waters": 6, "hydrogen_bonds_taken_from_them": 11, "ωB97M-V_charge_on_them_e": -0.8, "B3LYP-D4_bonds_to_the_centre_Å": {"OH": [2.093, 2.116, 2.118, 2.132, 2.136, 2.139]}, "ωB97M-V_chemical_potential_less_that_with_no_outer_waters_kJ_per_mol": -43.4}, {"hydrogen_bonds_given_to_the_outer_waters": 4, "hydrogen_bonds_taken_from_them": 11, "ωB97M-V_charge_on_them_e": -0.84, "B3LYP-D4_bonds_to_the_centre_Å": {"OH": [2.063, 2.105, 2.118, 2.138, 2.14, 2.162]}, "ωB97M-V_chemical_potential_less_that_with_no_outer_waters_kJ_per_mol": -56.5}, {"hydrogen_bonds_given_to_the_outer_waters": 4, "hydrogen_bonds_taken_from_them": 11, "ωB97M-V_charge_on_them_e": -0.83, "B3LYP-D4_bonds_to_the_centre_Å": {"OH": [2.102, 2.112, 2.114, 2.127, 2.134, 2.139]}, "ωB97M-V_chemical_potential_less_that_with_no_outer_waters_kJ_per_mol": -53.1}]}, {"species": "C₆H₆O₂", "spin": "singlet", "the_ligands'_movable_protons_are_on": {"phenolic O": 2}, "most_positive_proton": {"on": "O", "ωB97M-V_charge_e": 0.426, "B3LYP-D4_bond_length_Å": 0.97}, "ωB97M-V_most_negative_donor's_charge_e": -0.57, "ωB97M-V_levels_eV": {"highest filled": -8.312, "lowest empty": 1.026}, "ωB97M-V_dipole_D": 3.54, "ωB97M-V_SMD_solvation_energy_kJ_per_mol": -33.1, "CCSD_T1_diagnostic": 0.0114, "B3LYP-D4_zero_point_energy_kJ_per_mol": 284.4, "symmetry_number": 1, "searched": {"relaxations by the learned potential": 132, "constitutions ranked by DFT": 1, "forms that DFT began to relax": 2}, "its_clusters_with_outer_waters": [{"hydrogen_bonds_given_to_the_outer_waters": 2, "hydrogen_bonds_taken_from_them": 3, "ωB97M-V_charge_on_them_e": 0.05, "ωB97M-V_chemical_potential_less_that_with_no_outer_waters_kJ_per_mol": 5.6}, {"hydrogen_bonds_given_to_the_outer_waters": 2, "hydrogen_bonds_taken_from_them": 3, "ωB97M-V_charge_on_them_e": 0.03, "ωB97M-V_chemical_potential_less_that_with_no_outer_waters_kJ_per_mol": 10.7}, {"hydrogen_bonds_given_to_the_outer_waters": 2, "hydrogen_bonds_taken_from_them": 3, "ωB97M-V_charge_on_them_e": 0.04, "ωB97M-V_chemical_potential_less_that_with_no_outer_waters_kJ_per_mol": 4.7}]}, {"species": "[Hf(C₆H₄O₂)(OH)₄]²⁻", "spin": "singlet", "coordination_number": 6, "shape": "octahedral", "opposite_each_other": ["OH and OH", "OH and phenolic O of C₆H₄O₂", "OH and phenolic O of C₆H₄O₂"], "bonds_to_the_centre": [{"donor": "phenolic O of C₆H₄O₂", "B3LYP-D4_lengths_Å": [2.165, 2.166], "ωB97M-V_bond_orders": [0.5, 0.5]}, {"donor": "OH", "B3LYP-D4_lengths_Å": [2.078, 2.078, 2.108, 2.108], "ωB97M-V_bond_orders": [0.7, 0.7, 0.65, 0.65]}], "ωB97M-V_charges_e": {"Hf": 1.65, "C₆H₄O₂": -1.34, "OH, on average": -0.58}, "most_positive_proton": {"on": "O", "ωB97M-V_charge_e": 0.379, "B3LYP-D4_bond_length_Å": 0.967}, "ωB97M-V_levels_eV": {"highest filled": -7.249, "lowest empty": 0.909}, "ωB97M-V_dipole_D": 5.55, "ωB97M-V_SMD_solvation_energy_kJ_per_mol": -805.2, "CCSD_T1_diagnostic": 0.0153, "B3LYP-D4_zero_point_energy_kJ_per_mol": 351.4, "symmetry_number": 2, "searched": {"relaxations by the learned potential": 352, "constitutions ranked by DFT": 39, "forms that DFT began to relax": 18}, "other_forms": [{"form": "[Hf(C₆H₅O₂)(OH)₅]²⁻", "spin": "singlet", "shape": "octahedral", "donors": {"phenolic O of C₆H₅O₂": 1, "OH": 5}, "the_ligands'_movable_protons_are_on": {"phenolic O": 1}, "free_energy_above_it_with_no_outer_waters_kJ_per_mol": {"ωB97M-V": 26.9, "PBE0-D3(BJ)": 27.0, "r²SCAN-D4": 25.0, "LC-ωPBE-D3(BJ)": 28.0}}, {"form": "[Hf(C₆H₄O₂)(OH)₄(H₂O)]²⁻", "spin": "singlet", "shape": "pentagonal bipyramidal", "donors": {"phenolic O of C₆H₄O₂": 2, "OH": 4, "H₂O": 1}, "free_energy_above_it_with_no_outer_waters_kJ_per_mol": {"ωB97M-V": 29.7, "PBE0-D3(BJ)": 35.7, "r²SCAN-D4": 27.1, "LC-ωPBE-D3(BJ)": 36.9}}], "B3LYP-D4_harmonic_wavenumbers_cm⁻¹": "39 75 76 94 128 151 154 168 194 215 220 223 228 232 240 256 330 415 428 447 464 468 473 480 498 503 536 542 584 602 623 752 762 812 866 875 935 977 1038 1104 1141 1226 1284 1286 1368 1472 1516 1616 1620 3159 3165 3174 3185 3831 3831 3834 3835", "B3LYP-D4_atoms_Å": "Hf 0.000 0.000 0.000; O -0.196 2.055 0.653; C -0.278 2.272 1.974; C -0.405 3.535 2.562; C -0.491 3.660 3.961; C -0.449 2.522 4.771; C -0.320 1.246 4.192; C -0.233 1.108 2.803; O -0.105 -0.063 2.163; H -0.435 4.420 1.920; H -0.590 4.652 4.410; H -0.517 2.618 5.858; H -0.285 0.350 4.818; O -0.168 0.592 -1.985; O 0.387 -2.041 -0.067; O 2.090 0.257 -0.085; O -2.072 -0.376 -0.082; H -1.047 0.744 -2.358; H 1.291 -2.353 0.073; H 2.433 1.156 0.006; H -2.514 -0.633 0.738", "its_clusters_with_outer_waters": [{"hydrogen_bonds_given_to_the_outer_waters": 3, "hydrogen_bonds_taken_from_them": 12, "ωB97M-V_charge_on_them_e": -0.71, "B3LYP-D4_bonds_to_the_centre_Å": {"phenolic O of C₆H₄O₂": [2.162, 2.174], "OH": [2.067, 2.09, 2.1, 2.133]}, "ωB97M-V_chemical_potential_less_that_with_no_outer_waters_kJ_per_mol": -49.1}], "the_first_cluster's_B3LYP-D4_atoms_Å": "Hf 0.000 0.000 0.000; O -0.127 2.109 0.458; C -0.206 2.457 1.758; C -0.322 3.774 2.211; C -0.397 4.035 3.590; C -0.357 2.984 4.509; C -0.241 1.656 4.062; C -0.163 1.387 2.693; O -0.043 0.151 2.169; H -0.355 4.587 1.482; H -0.489 5.067 3.939; H -0.418 3.188 5.581; H -0.209 0.826 4.773; O -0.122 0.473 -2.009; O 0.091 -2.095 0.109; O 2.089 -0.005 -0.031; O -2.120 -0.230 0.045; H -0.960 0.735 -2.441; H 0.957 -2.452 0.378; H 2.587 0.759 0.326; H -2.464 -0.664 0.839; O -3.061 -1.507 -2.120; H -2.358 -2.173 -2.273; H -2.760 -1.061 -1.280; O 3.291 -0.674 -2.376; H 2.890 -0.452 -1.494; H 2.549 -1.103 -2.854; O 1.778 3.550 -0.843; H 1.933 3.015 -1.656; H 1.017 3.088 -0.406; O 0.864 -1.529 -3.588; H 0.489 -0.778 -3.060; H 0.393 -2.303 -3.213; O -2.883 2.261 -0.585; H -2.002 2.635 -0.398; H -2.749 1.321 -0.285; O -2.677 1.086 -3.168; H -2.890 0.155 -2.929; H -2.849 1.591 -2.343; O 3.443 2.313 0.939; H 4.361 2.348 0.634; H 2.933 2.855 0.285; O -0.803 -3.254 -2.121; H -0.464 -2.890 -1.251; H -0.869 -4.213 -2.002; O 1.968 1.846 -3.046; H 1.150 1.388 -2.713; H 2.646 1.151 -2.931; O -1.493 -2.314 2.408; H -0.997 -2.440 1.566; H -1.188 -1.420 2.658; O 2.912 -2.298 1.160; H 2.713 -1.444 0.694; H 2.537 -2.141 2.054; O 1.636 -1.481 3.543; H 1.006 -0.884 3.060; H 1.071 -2.173 3.918"}], "notes_on_the_results": {"doubts": ["[Hf(OH)₆]²⁻: In a cluster with outer waters: It has an imaginary wavenumber of 114i cm⁻¹, which was counted as real, so it may not be a minimum."]}, "run_times": ["a search by a learned potential (OrbMol-v2, with a cheap continuum), with single points by B3LYP-D4 in C-PCM water in PySCF, 3 runs (3 to 14 atoms): 18 to 140 s each on 8 vCPUs (AMD EPYC).", "relaxation of the likeliest forms by B3LYP-D4 in C-PCM water, in PySCF, 3 runs (13 to 16 atoms): 139 to 175 s each on 8 vCPUs (AMD EPYC).", "a search by a learned potential (OrbMol-v2, with a cheap continuum), with single points and forces by B3LYP-D4 in C-PCM water in PySCF, 2 runs (19 to 30 atoms): 246 to 944 s each on 8 vCPUs (AMD EPYC).", "a search by a learned potential (OrbMol-v2, with a cheap continuum and a closed-shell stand-in for the centre), with single points by B3LYP-D4 in C-PCM water in PySCF (13 atoms): 66 s on 8 vCPUs (Intel Xeon).", "a search by a learned potential (OrbMol-v2, with a cheap continuum and a closed-shell stand-in for the centre), with single points and forces by B3LYP-D4 in C-PCM water in PySCF, 2 runs (19 to 30 atoms): 197 to 709 s each on 8 vCPUs (AMD EPYC, Intel Xeon).", "relaxation of the likeliest forms by B3LYP-D4 in C-PCM water, in PySCF, 2 runs (3 to 14 atoms): 17 to 51 s each on 4 vCPUs (AMD EPYC).", "vibrations by B3LYP-D4 in C-PCM water, in PySCF, 2 runs (3 to 14 atoms): 5 to 352 s each on 4 vCPUs (AMD EPYC).", "def2-TZVPD single points in PySCF, in four functionals in SMD water, and in ωB97M-V also in C-PCM and a vacuum, 8 runs (3 to 21 atoms): 11 to 759 s each on 4 vCPUs (AMD EPYC).", "vibrations by B3LYP-D4 in C-PCM water, in PySCF, 4 runs (13 to 24 atoms): 157 to 901 s each on 16 vCPUs (AMD EPYC, Intel Xeon).", "a search for forms with more bound waters by a learned potential (OrbMol-v2, with a cheap continuum), with single points by B3LYP-D4 in C-PCM water in PySCF, 2 runs (19 to 27 atoms): 61 to 108 s each on 8 vCPUs (AMD EPYC, Intel Xeon).", "a search of outer waters by a learned potential (OrbMol-v2, with a cheap continuum), 7 runs (49 to 57 atoms): 453 to 1,735 s each on 32 vCPUs (AMD EPYC, Intel Xeon).", "relaxation with outer waters by B3LYP-D4 in C-PCM water, in PySCF, 11 runs (49 to 57 atoms): 470 to 1,511 s each on 16 vCPUs (AMD EPYC, Intel Xeon).", "a search of outer waters by a learned potential (OrbMol-v2, with a cheap continuum), with a closed-shell stand-in for the centre, 4 runs (49 to 57 atoms): 694 to 1,745 s each on 32 vCPUs (AMD EPYC, Intel Xeon).", "vibrations with outer waters by B3LYP-D4 in C-PCM water, in PySCF, 15 runs (49 to 57 atoms): 1,084 to 2,218 s each on 32 vCPUs (AMD EPYC, Intel Xeon).", "def2-TZVPD single points in PySCF, in three functionals in SMD water, 6 runs (49 to 50 atoms): 753 to 996 s each on 16 vCPUs (AMD EPYC, Intel Xeon).", "relaxation of the likeliest forms by B3LYP-D4 in C-PCM water, in PySCF, 2 runs (27 atoms): 580 to 767 s each on 16 vCPUs (AMD EPYC, Intel Xeon).", "def2-TZVPD single points in PySCF, in four functionals in SMD water, and in ωB97M-V also in C-PCM and a vacuum, 2 runs (24 atoms): 604 to 652 s each on 8 vCPUs (AMD EPYC, Intel Xeon).", "def2-TZVPD single points in PySCF, in three functionals in SMD water (57 atoms): 1,409 s on 32 vCPUs (AMD EPYC).", "ωB97M-V/def2-QZVPPD single point in SMD water, in PySCF, 3 runs (3 to 14 atoms): 8 to 233 s each on 4 vCPUs (AMD EPYC, Intel Xeon).", "ωB97M-V/def2-QZVPPD single point in SMD water, in PySCF (21 atoms): 248 s on 16 vCPUs (Intel Xeon)."]}